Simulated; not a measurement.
{"material": "amorphous Y₆₂Nb₃₈ oxide", "family": "amorphous high-κ oxides", "design": {"base": "Y", "second": "Nb", "second_percent": 38, "third": null, "third_percent": 0, "fourth": null, "fourth_percent": 0, "nitrogen": 0}, "nominal_atomic_percent": {"Nb": 13.19, "O": 65.28, "Y": 21.53}, "method": "One cell of this glass, which learned potentials quenched from the melt and DFT then relaxed. One cell's values scatter about the glass's. Springs kept the hot anions from pairing. So fast a quench leaves more disorder than a real glass has, and the composition may really crystallise or unmix. VASP then calculated the cells in r²SCAN+rVV10 at one k-point, without spin. A cell counts as relaxed if no force is over 0.15 eV/Å. A learned potential proposes how the ions follow a strain or a field, and directions in which it slides are pinned. That can leave one cell's modulus a fifth too high. The moduli are Voigt's averages, an upper bound. Neighbours are counted within 1.32 times the cation's usual distance to its three nearest anions, and their means are over the cations. The mean bond length averages each kind of bond's median. The formation energy is from the elements' crystals and molecules, whose runs had their own cutoff and k-meshes, with no correction. The electrons' responses are plain r²SCAN's. The spectrum is of independent electrons on a finer mesh, with the empty bands raised by HSE06's shift. Tauc's line is fitted where α is 30,000 to 200,000 per cm, and no gap is given where it ends well below the cells' lowest transitions. The index is at 633 nm, from ε∞ in a finite field, with that spectrum's dispersion.", "check_against_measurements": {"summary": "Against measurements on dense films and bulk glasses of oxides and oxynitrides, this method's mean error, and its root-mean-square error in a change, were: density 1% low and 5% (45 cases); Young's modulus 18% low and 21% (29 cases); index 1% high and 3% (34 cases); dielectric constant κ 3% low and 37% (76 cases); Tauc gap 13% low and 23% (31 cases, and 1 with no value). Over amorphous materials of all sorts, they were 1% high and 2% for 50 bond lengths, and 1% high and 13% for 53 coordination numbers. No formation energy or thermal conductivity was compared.", "properties": {"density": {"bar": "met", "least_change_taken_as_resolved": "12%"}, "Young's modulus": {"bar": "missed, with an error in a change of 21% (23% among films), against a bar of 11% and 64% for predicting no change", "least_change_taken_as_resolved": "26%"}, "refractive index": {"bar": "missed, with an error in a change of 4.1% among films, against a bar of 3.5% and 19% for predicting no change", "least_change_taken_as_resolved": "7%"}, "dielectric constant κ": {"bar": "missed, with an error in a change of 37% (45% among films), against a bar of 15% and 90% for predicting no change", "least_change_taken_as_resolved": "57%"}, "Tauc gap": {"bar": "missed, with an error in a change of 23%, against a bar of 9% and 39% for predicting no change", "least_change_taken_as_resolved": "26%"}, "mean bond length": {"bar": "missed, with an error in a change of 2.7% among films, against a bar of 2% and 22% for predicting no change", "least_change_taken_as_resolved": "4%"}, "mean coordination number": {"bar": "missed, with an error in a change of 13% (15% among films), against a bar of 10% and 69% for predicting no change", "least_change_taken_as_resolved": "17%"}}}, "atoms_in_the_cell": {"Nb": 13, "O": 64, "Y": 21}, "density_g_per_cm3": 5.126, "youngs_modulus_gpa": 113.354, "mean_coordination": 6.353, "mean_bond_length_angstrom": 2.197, "formation_energy_ev_per_atom": -3.495, "static_dielectric_constant": 20.577, "refractive_index": 2.071, "tauc_gap_ev": 4.746, "bulk_modulus_gpa": 105.94, "shear_modulus_gpa": 42.883, "electronic_dielectric_constant": 4.132, "hse06_gap_between_levels_at_gamma_ev": 4.814, "failures": [], "structure_from_the_learned_potential": {"cubic_cell_side_angstrom": 11.007, "positions_angstrom": {"Nb": [[6.61, 4.566, 4.502], [10.952, 5.068, 5.786], [9.979, 10.578, 7.088], [6.896, 8.074, 10.493], [1.22, 6.781, 10.799], [2.326, 7.143, 3.168], [5.093, 7.23, 5.868], [0.04, 2.178, 9.824], [1.434, 1.277, 5.841], [8.027, 10.29, 1.993], [5.037, 9.553, 7.976], [5.287, 4.307, 0.51], [3.142, 1.215, 1.184]], "O": [[1.997, 2.294, 9.644], [0.313, 1.207, 7.533], [3.683, 8.497, 2.746], [1.856, 2.252, 2.056], [8.192, 5.121, 8.438], [7.307, 1.117, 1.02], [6.356, 6.747, 9.335], [4.16, 6.642, 7.389], [7.715, 7.062, 0.951], [10.702, 5.301, 3.966], [5.057, 3.242, 4.457], [4.306, 4.629, 9.949], [4.117, 0.588, 2.616], [8.984, 2.025, 9.763], [5.67, 0.426, 5.031], [1.358, 8.768, 10.401], [2.967, 1.025, 6.913], [10.683, 0.543, 5.119], [2.888, 7.226, 5.039], [5.351, 8.293, 0.523], [7.563, 5.985, 3.667], [10.108, 6.489, 6.511], [2.324, 5.248, 3.149], [10.023, 3.512, 6.119], [6.394, 8.516, 6.928], [6.424, 9.571, 9.321], [5.287, 0.335, 8.031], [0.324, 0.286, 10.052], [7.315, 3.473, 5.89], [9.568, 4.89, 1.449], [10.214, 2.409, 2.973], [7.998, 9.731, 0.154], [2.084, 0.125, 4.465], [10.783, 2.676, 0.533], [1.598, 2.966, 5.106], [7.43, 3.3, 3.225], [5.145, 5.6, 1.739], [8.321, 8.726, 3.148], [4.077, 3.83, 7.143], [4.997, 5.857, 4.437], [1.637, 6.494, 8.956], [7.104, 4.18, 0.074], [9.084, 9.115, 6.262], [10.898, 3.774, 8.75], [6.549, 2.631, 8.395], [6.575, 5.99, 6.312], [3.972, 9.107, 6.359], [8.8, 7.751, 9.497], [4.716, 2.665, 1.227], [8.464, 0.809, 6.534], [2.556, 7.088, 1.077], [3.486, 9.112, 8.928], [0.628, 7.74, 3.117], [8.089, 0.52, 3.565], [9.173, 10.474, 8.74], [1.667, 5.295, 6.563], [10.481, 7.16, 0.431], [0.747, 9.606, 7.388], [2.016, 10.697, 1.509], [1.318, 4.921, 0.068], [6.217, 10.061, 2.534], [9.983, 10.451, 1.637], [3.666, 0.261, 10.609], [5.73, 8.49, 4.518]], "Y": [[2.125, 0.078, 8.841], [0.441, 0.527, 2.844], [9.468, 6.786, 2.663], [6.002, 1.526, 2.997], [8.248, 7.211, 7.458], [8.858, 5.699, 10.505], [8.7, 2.842, 1.3], [2.251, 4.328, 8.746], [5.815, 4.864, 8.246], [0.613, 4.054, 2.136], [2.138, 7.787, 7.233], [7.224, 0.686, 9.701], [10.223, 9.453, 10.555], [8.686, 3.134, 7.855], [4.038, 10.092, 4.257], [3.261, 4.498, 5.1], [9.005, 2.126, 4.734], [5.266, 2.017, 6.61], [6.022, 7.524, 2.555], [7.394, 9.943, 5.059], [3.283, 9.15, 0.473]]}}, "structure_relaxed_by_dft": {"cubic_cell_side_angstrom": 10.991, "positions_angstrom": {"Nb": [[6.604, 4.58, 4.514], [10.949, 5.002, 5.79], [9.995, 10.55, 7.074], [6.928, 8.127, 10.439], [1.212, 6.739, 10.818], [2.35, 7.121, 3.144], [5.051, 7.242, 5.815], [0.093, 2.172, 9.826], [1.336, 1.4, 5.801], [8.024, 10.259, 2.014], [4.996, 9.45, 8.004], [5.267, 4.301, 0.511], [3.142, 1.188, 1.186]], "O": [[2.051, 2.318, 9.627], [0.28, 1.24, 7.515], [3.689, 8.496, 2.742], [1.889, 2.231, 2.094], [8.149, 5.094, 8.457], [7.311, 1.124, 1.053], [6.378, 6.892, 9.155], [4.196, 6.669, 7.397], [7.702, 7.079, 0.925], [10.662, 5.295, 3.982], [5.056, 3.244, 4.44], [4.317, 4.68, 9.925], [4.155, 0.519, 2.578], [9.008, 2.057, 9.811], [5.642, 0.428, 4.997], [1.36, 8.707, 10.439], [2.88, 1.279, 6.846], [10.624, 0.522, 5.121], [2.949, 7.179, 5.032], [5.335, 8.205, 0.419], [7.553, 5.966, 3.644], [10.078, 6.388, 6.555], [2.328, 5.23, 3.151], [9.99, 3.452, 6.124], [6.383, 8.535, 6.877], [6.43, 9.666, 9.282], [4.91, 0.252, 7.951], [0.427, 0.284, 9.997], [7.283, 3.468, 5.925], [9.566, 4.871, 1.451], [10.178, 2.374, 2.989], [8.016, 9.74, 0.129], [2.059, 0.225, 4.473], [10.828, 2.599, 0.577], [1.466, 3.099, 5.032], [7.442, 3.286, 3.246], [5.136, 5.587, 1.748], [8.32, 8.716, 3.193], [4.123, 3.868, 7.124], [4.994, 5.848, 4.401], [1.625, 6.454, 8.976], [7.079, 4.192, 0.072], [9.095, 9.07, 6.284], [10.909, 3.769, 8.75], [6.537, 2.52, 8.427], [6.566, 5.991, 6.261], [3.917, 9.082, 6.349], [8.822, 7.751, 9.479], [4.698, 2.645, 1.216], [8.408, 0.757, 6.511], [2.577, 7.043, 1.097], [3.432, 9.008, 8.932], [0.653, 7.727, 3.127], [8.012, 0.484, 3.567], [9.2, 10.496, 8.733], [1.683, 5.313, 6.566], [10.457, 7.141, 0.464], [0.774, 9.615, 7.386], [2.013, 10.662, 1.522], [1.31, 4.887, 0.14], [6.214, 9.907, 2.329], [9.99, 10.387, 1.616], [3.663, 0.242, 10.586], [5.705, 8.51, 4.492]], "Y": [[2.243, 0.151, 8.752], [0.427, 0.508, 2.825], [9.469, 6.787, 2.664], [5.974, 1.556, 2.996], [8.218, 7.197, 7.449], [8.856, 5.698, 10.501], [8.722, 2.836, 1.298], [2.301, 4.329, 8.713], [5.818, 4.906, 8.224], [0.621, 4.014, 2.195], [2.126, 7.749, 7.254], [7.263, 0.714, 9.787], [10.256, 9.448, 10.53], [8.668, 3.112, 7.875], [3.973, 10.098, 4.285], [3.264, 4.498, 5.082], [8.926, 2.109, 4.738], [5.266, 2.004, 6.623], [6.011, 7.534, 2.517], [7.386, 9.917, 5.126], [3.289, 9.117, 0.465]]}}, "run_times": ["melt and quench on the learned potential PET-MAD-S 1.6 (with VASP's single points, to correct its pressure), 6 runs (98 atoms): 8,248 to 15,454 s each on 4 vCPUs (AMD EPYC).", "r²SCAN+rVV10 relaxation in VASP, 6 runs (98 atoms): 333 to 3,164 s each on 16 vCPUs (AMD EPYC, Intel Xeon).", "r²SCAN response to a field in VASP, 4 runs (98 atoms): 1,958 to 3,165 s each on 16 vCPUs (AMD EPYC).", "r²SCAN+rVV10 force constants in VASP, 4 runs (98 atoms): 545 to 683 s each on 16 vCPUs (AMD EPYC).", "r²SCAN+rVV10 elastic constants in VASP, 6 runs (98 atoms): 911 to 1,882 s each on 16 vCPUs (AMD EPYC).", "HSE06 levels in VASP, 4 runs (98 atoms): 327 to 401 s each on 16 vCPUs (AMD EPYC, Intel Xeon).", "r²SCAN optical spectrum in VASP, 4 runs (98 atoms): 712 to 1,205 s each on 16 vCPUs (AMD EPYC)."]}